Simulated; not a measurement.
{"step": "Ir(Me-amd)(CO)2* → Ir(CH3NC(CH3)NCH2)(CO)2* + H*", "covered_by": "B*, 37 in the cell, or 23.0 a nm²", "abbreviations": {"Me-amd": "N,N'-dimethylacetamidinate, C4H9N2"}, "face": "Ir(111)", "about": "Part of a network of reactions for the thermal atomic layer deposition of Ir on itself. The slab was cut from the crystal at rev-vdW-DF2's lattice (a = 3.859 Å), and is 11.1 Å thick, with its lowest 67% of atoms held. In rev-vdW-DF2's tests of this slab with Cl, CO and an adatom, a finer k-mesh than the energies' moved an energy of adsorption by up to 0.02 eV (1.0%), a wider cell (where the site was the same) by 0.05 eV (2.3%), and more held layers by 0.06 eV (2.9%), where the percentages are of those energies' mean size.", "method": "Plane-wave PAW DFT in our DFT code. rev-vdW-DF2 made the structures and vibrations, from starts that learned potentials proposed, and r²SCAN+rVV10, optB88-vdW and RPBE are single points on those structures. optB88-vdW is close kin to rev-vdW-DF2, so their agreement shows little. RPBE has no dispersion, so it binds large fragments too weakly, to the slab and to each other. A star marks what is adsorbed. Energies are electronic, with no zero-point energy unless they say so. PET-MAD ran with D3 dispersion. The slab is Ir150, with its lowest 100 atoms held, in a cell of 1.61 nm² by 30 Å, with a dipole correction. Its k-mesh is 2×2 shifted for structures and 3×3 shifted for energies, which are extrapolated from a Gaussian smearing of 0.2 eV. Each energy had a search for lower electronic states. rev-vdW-DF2's also tested for a magnet, and the other methods have spin only where it found one. In a bond or a structure the slab's atoms are marked (s) and the layer's (l), and z is from the slab's highest atom under the layer alone. Atoms count as bonded within 1.22 times the sum of their covalent radii plus 0.1 Å, and hollows of different stacking aren't told apart. Wavenumbers are with the slab held still, so by the reduced mass the stretch of a bond to one of its atoms is too low, by up to about half where that atom is much the lighter. The layer is held still too, so the stretch of a heavy atom's bond to one of its light atoms can be several times too low. The layer serves as the surface. Its atoms stay near their places in the lowest arrangement found in which all touch the slab, and none of the slab's moves by over about 1.8 Å. Each energy is taken against that layer alone. Whatever the equation names is added to the whole layer. Whether such a layer would form, or last at a process's temperature, isn't tested here. Each reactant and product is at its lowest found, in a cell of its own with the whole layer.", "the_layer_alone_in_rev-vdW-DF2": {"copies_by_their_bonds": {"B to 2 Ir": 13, "B to 3 Ir": 13, "B to 1 Ir": 10, "no bond to the slab": 1}, "contacts_of_bonding_length_between_copies": {"B–B": 57}}, "search": "The learned potential PET-MAD began 18 scans and 40 guesses with the bonds half made, and refined the lowest. Another search began from a low pose of Ir(Me-amd)(CO)2* that DFT had relaxed. DFT tried only the lowest few paths, and a lower one may exist. Moves between sites are taken to be faster than the step.", "known_errors": ["Against 15 barriers of small molecules on Ru, Rh, Ir and NiAl, derived from measurements (three are those of functionals that match molecular beams, one of them RPBE), the mean absolute error was 0.41 eV (46% of the mean size) in rev-vdW-DF2, 0.50 (55%) in r²SCAN+rVV10, 0.35 (39%) in optB88-vdW and 0.16 (18%) in RPBE. On average rev-vdW-DF2 put the 7 from the gas 0.56 eV (77%) too low, the 5 splittings on the surface 0.29 eV (31%) too low and the 3 recombinations 0.28 eV (22%) too high. In rev-vdW-DF2, 29 differences between them of over 0.2 eV (0.87 on average) were 58% off, and 86% had the right sign. So rev-vdW-DF2 missed our pass mark (0.2 eV and 25%, with differences under 50% off and 85% right in sign). RPBE met it. Trends between faces are barely tested. No measured case had a halogen, a precursor or a large ligand, or was on Mo or a silicide.", "In all 26 whole reactions that were checked against tabulated enthalpies (of metal halides, carbonyls and RuO₄), all four methods put the way from the gaseous precursor to the film too far uphill, by a mean 1.6 to 1.9 eV a molecule (47% to 57% of the mean size). Their spread doesn't show this error, and how it's shared among the steps is unknown.", "That check is of clean faces. Among spectators only two values were checked, water's binding among O on Ru and CO's barrier to burning among O on Rh (with 0.44 of a layer, against the measured 0.5), and the mean absolute error was 0.18 eV (20% of the mean size) in rev-vdW-DF2, 0.33 (37%) in r²SCAN+rVV10, 0.18 (21%) in optB88-vdW and 0.27 (30%) in RPBE. These are too few for a pass.", "A lower arrangement may exist. A fragment that is no step's reactant has seldom had such a start.", "Of 161 random states and tops on covered faces, a search twice as long from another seed found one lower by over 0.1 eV for 29 (18%), by 1.12 eV at most, and only a higher one for 25. It found one for 1 of the 2 that had none.", "In 14 random cases with no spin in the narrower cells, VASP's r²SCAN+rVV10 gave the saddles' heights over their two ends within 0.008 eV of this program's on average (1.0% of their mean size), and 0.04 eV at worst."], "outcome": "The top is a saddle that was converged on DFT's forces, with a negative curvature along its mode. DFT relaxations from its two sides gave the structures before and after it. Those could stop at 0.05 eV/Å, so either may be a shelf and no true minimum.", "top_above_the_reactants_eV": {"covered": {"r²SCAN+rVV10": 1.87, "optB88-vdW": 1.69, "RPBE": 1.77}, "clean": {"rev-vdW-DF2": 0.47, "r²SCAN+rVV10": 0.4, "optB88-vdW": 0.52, "RPBE": 1.27}}, "top_above_the_free_molecule_eV": {"covered": {"rev-vdW-DF2": -1.95, "r²SCAN+rVV10": -1.99, "optB88-vdW": -1.9, "RPBE": 0.29, "range": "2.28 eV, 149% of their mean size (0.09 eV without RPBE)", "signs": "differ, but only by RPBE's"}, "clean": {"rev-vdW-DF2": -2.92, "r²SCAN+rVV10": -3.56, "optB88-vdW": -2.84, "RPBE": -0.19}}, "rise_of_the_top_from_the_clean_face_eV": {"rev-vdW-DF2": 0.97, "r²SCAN+rVV10": 1.57, "optB88-vdW": 0.94, "RPBE": 0.47, "range": "1.10 eV, 111% of their mean size (0.63 eV without RPBE)", "signs": "agree"}, "rates": {"about": "By transition-state theory, at kT/h over the highest in free energy of the top and the two sides, with no tunnelling, diffusion or count of equivalent paths. Where two fragments meet, a constant is per site, and is to be multiplied by both coverages. The adsorbate's atoms vibrate harmonically on a rigid slab, with imaginary modes and those under 50 cm⁻¹ raised to that, which understates the entropy of what is loosely bound. They leave out the layer's own vibrations and the entropy of its arrangements. The products apart have no energy here, so no rise to them is counted.", "°C": [200, 300, 400], "forward": {"rev-vdW-DF2_zero_point_change_to_the_top_eV": -0.18, "rev-vdW-DF2_prefactor_over_the_top_at_300_°C_per_s": "2.7e+12", "log10_rate_constant_per_s": {"rev-vdW-DF2": [-3.4, -0.6, 1.4], "r²SCAN+rVV10": [-5.6, -2.4, -0.1], "optB88-vdW": [-3.7, -0.9, 1.2], "RPBE": [-4.5, -1.5, 0.6], "range": [2.2, 1.8, 1.5], "range_without_RPBE": [2.2, 1.8, 1.5]}}, "from_the_gas": {"about": "Of an ideal gas that is trapped at every collision, and then either leaves or takes this step, on 15 sites a nm².", "collisions_per_site_and_s_at_10_Pa": [4400.0, 4000.0, 3700.0], "log10_chance_per_collision": {"rev-vdW-DF2": [0.0, 0.0, 0.0], "r²SCAN+rVV10": [0.0, 0.0, 0.0], "optB88-vdW": [0.0, 0.0, 0.0], "RPBE": [-10.7, -10.2, -9.9], "range": [10.7, 10.2, 9.9], "range_without_RPBE": [0.0, 0.0, 0.0]}}}, "in_rev-vdW-DF2": {"apart": {"Ir(Me-amd)(CO)2*": "Ir to 4 B; N to 1 B"}, "along_the_path": {"before": {"eV_against_the_top_on_the_structures_mesh": -1.65, "parting_C2–H4_Å": 1.1, "bonded": "Ir to 4 B; N to 1 B"}, "top": {"eV_against_the_top_on_the_structures_mesh": 0.0, "parting_C2–H4_Å": 1.78, "bonded": "Ir to 4 B; H to 1 B; N to 1 B"}, "after": {"eV_against_the_top_on_the_structures_mesh": -0.35, "parting_C2–H4_Å": 3.16, "bonded": "Ir to 4 B; H to 1 B; N to 1 B"}}, "at_the_top": {"bonds_to_the_slab_Å": {"Ir1–B(l)": [2.12, 2.18, 2.26, 2.42], "H4–B(l)": [1.35], "N12–B(l)": [1.52]}, "own_bonds_Å": {"Ir1–N6": 2.35, "C2–N6": 1.34, "N6–C7": 1.36, "C7–C8": 1.5, "C7–N12": 1.34, "N12–C13": 1.47, "Ir1–C17": 1.9, "C17–O18": 1.15, "Ir1–C19": 1.95, "C19–O20": 1.15}, "bader_charge_e": -0.6, "bader_charges_e": {"Ir1": 0.27, "C2": 0.47, "N6": -1.14, "C7": 0.96, "C8": 0.02, "N12": -1.38, "C13": 0.33, "C17": 0.98, "O18": -1.1, "C19": 0.97, "O20": -1.11}, "work_function_eV": {"the_layer_alone": 5.24, "with_it": 4.2}, "wavenumbers_cm-1": "477i 50 61 74 87 93 104 105 117 128 142 162 193 214 252 302 364 379 387 395 407 413 429 460 501 519 524 560 621 651 828 851 912 970 998 1088 1091 1129 1166 1232 1306 1352 1377 1413 1419 1433 1444 1453 1479 1490 1989 2027 2943 2943 3003 3010 3013 3060 3073 3123"}}, "notes": ["Ir(Me-amd)(CO)2* is bound differently on the clean face (Ir to 3 Ir; C to 1 Ir (×2)), so the two faces' values are of unlike states.", "The two faces' tops are bound in unlike ways, so their difference includes a change of path."], "doubts": ["Some of these results are doubtful; see the notes after them."], "notes_on_the_results": {"doubts": ["Ir(Me-amd)(CO)2* moves an atom of the slab or the layer by 1.29 Å, so it doesn't simply lie on the face as that was cut.", "The top moves an atom of the slab or the layer by 1.23 Å, so it doesn't simply lie on the face as that was cut.", "The top is taken against the reactant's rearranged layer too."]}, "run_times": ["a search for a fragment's layers with the learned potential PET-MAD (188 atoms): 7,810 s on 16 vCPUs (Intel Xeon).", "anneals by molecular dynamics, and relaxations with a learned potential, and not DFT (187 atoms): 65 s on one shared H100.", "relaxations with a learned potential, and not DFT (187 atoms): 2 s on one shared H100.", "rev-vdW-DF2 relaxation of a slab in our DFT code, 5 runs (187 atoms): 374 to 3,067 s each on 16 vCPUs (AMD EPYC, Intel Xeon).", "a run of our DFT code that needed more memory, 3 runs (187 atoms): 269 to 346 s each on 16 vCPUs (AMD EPYC, Intel Xeon).", "rev-vdW-DF2 single point on a slab in our DFT code, with a search for lower electronic states, 4 runs (187 to 207 atoms): 1,491 to 3,195 s each on 32 vCPUs (Intel Xeon).", "a search for a fragment's poses with the learned potential PET-MAD (207 atoms): 3,785 s on 16 vCPUs (AMD EPYC).", "a search for a step's saddles with the learned potential PET-MAD, 2 runs (207 atoms): 2,163 to 2,324 s each on 16 vCPUs (Intel Xeon).", "rev-vdW-DF2 search for a saddle and its ends in our DFT code, with the learned potential PET-MAD choosing the steps, 2 runs (207 atoms): 4,633 to 9,143 s each on 16 vCPUs (Intel Xeon).", "r²SCAN+rVV10 single point on a slab in our DFT code, with a search for lower electronic states, 2 runs (187 atoms): 2,041 to 2,372 s each on 16 vCPUs (Intel Xeon).", "optB88-vdW single point on a slab in our DFT code, with a search for lower electronic states, 2 runs (187 atoms): 256 to 286 s each on 16 vCPUs (Intel Xeon).", "RPBE single point on a slab in our DFT code, with a search for lower electronic states, 2 runs (187 atoms): 261 to 291 s each on 16 vCPUs (AMD EPYC, Intel Xeon).", "rev-vdW-DF2 single point on a slab in our DFT code, with a search for lower electronic states, 2 runs (187 atoms): 121 to 202 s each on 16 vCPUs (AMD EPYC, Intel Xeon).", "r²SCAN+rVV10 single point on a slab in our DFT code, with a search for lower electronic states (207 atoms): 728 s on 32 vCPUs (Intel Xeon).", "optB88-vdW single point on a slab in our DFT code, with a search for lower electronic states (207 atoms): 294 s on 32 vCPUs (Intel Xeon).", "RPBE single point on a slab in our DFT code, with a search for lower electronic states (207 atoms): 210 s on 32 vCPUs (Intel Xeon).", "rev-vdW-DF2 force constants of an adsorbate by finite differences in our DFT code, 4 runs (207 atoms): 1,708 to 6,096 s each on 16 vCPUs (AMD EPYC, Intel Xeon)."]}